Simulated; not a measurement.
{"formula": "BaRuInGa2", "space_group": "P4/mmm", "property": "Bader charges", "method": {"name": "r²SCAN, with Bader's analysis of the density", "program": "our DFT code", "known_error": "In our tests on over 100 crystals, our DFT code's and VASP's mean charges of an element differed by 0.01 e in the median, and by about 0.3 e at most, in perchlorates, where our DFT code's match a calculation with all the electrons."}, "notes": ["A Bader charge is not an oxidation state: in a salt it's usually smaller, and in an alloy it also counts how the atoms share the space.", "Our own script averages the atoms' charges, and gives any maximum of the density on a bond between two like atoms of a non-metal or metalloid to those atoms.", "Electrons between the atoms, as in an electride, count as an atom's unless the density has a maximum there."], "structure": {"cell": {"a": 4.861, "c": 5.147}, "sites": [["Ba", "1a", 0, 0, 0], ["Ru", "1d", 0.5, 0.5, 0.5], ["In", "1c", 0.5, 0.5, 0], ["Ga", "2e", 0, 0.5, 0.5]], "relaxed_in": "r²SCAN", "starting_structure": "a calculated one from the Alexandria database"}, "values": {"mean_charges_e": {"Ba": 1.1, "Ru": -1.02, "In": -0.02, "Ga": -0.03}, "mean_basin_volumes_Å3": {"Ba": 28.2, "Ru": 22.4, "In": 26.1, "Ga": 22.4}}, "ground_state": {"method": "r²SCAN", "program": "our DFT code", "energy_above_hull_meV_per_atom": 65, "magnetic_order": "none"}, "run_times": {"this_property": ["Our DFT code, r²SCAN single point with Bader charges (5 atoms, 686 k-points): 16 s on 4 vCPUs (AMD EPYC)."]}}